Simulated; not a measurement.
{"formula": "Ca2MnVO6", "space_group": "P2_1/m", "property": "a calculation that gave no result", "of": {"calculation": "a slab", "settings": {"faces": 3, "most_electrons": 3000, "hybrid_electrons": 1200, "states": true, "thickness": 12, "hybrid": true}, "face": "(0 0 1)", "cut": "1 of 2"}, "method": {"name": "a slab, for the crystal as relaxed in r²SCAN+U (U = 1.7 eV on Mn and 1 eV on V)", "program": "dft"}, "notes": ["The remaining notes are on the crystal's structure and ground state.", "In our tests on oxides, the gap in r²SCAN with a U missed measured ones by 0.5 eV on average, and was about as often too wide as too narrow.", "r²SCAN+U can choose the wrong magnetic order, or give one to a crystal that really has none."], "structure": {"cell": {"a": 5.352, "b": 7.405, "c": 5.499, "beta": 93.03}, "sites": [["Ca", "2e", 0.0052, 0.25, 0.4448], ["Ca", "2e", 0.4903, 0.25, 0.9519], ["Mn", "2a", 0, 0, 0], ["V", "2d", 0.5, 0, 0.5], ["O", "2e", 0.5794, 0.25, 0.5197], ["O", "2e", 0.9226, 0.25, 0.0143], ["O", "4f", 0.2293, 0.0395, 0.6846], ["O", "4f", 0.2985, 0.041, 0.2118]], "relaxed_in": "r²SCAN+U (U = 1.7 eV on Mn and 1 eV on V)", "starting_structure": "a guess, made by putting other elements into a known structure and scaling its cell"}, "ground_state": {"method": "r²SCAN+U", "program": "dft", "energy_above_hull_meV_per_atom": 65, "magnetic_order": "antiferromagnetic"}, "notes_on_the_results": {"notes": ["The slab of (0 0 1) gave no values. The electrons did not reach self-consistency."]}, "run_times": {"this_calculation": ["The learned potential PET-OMat, first guess at the structure, which DFT may not use (40 atoms): 9 s on 4 vCPUs (AMD EPYC).", "The learned potential PET-OMat, screening and relaxations of candidate slabs, 4 runs: from 93 s (at most 96 atoms, 1 face) to 11 min (at most 200 atoms, 9 faces) on 16 vCPUs, summing to 19 min.", "r²SCAN+U relaxation in a fixed cell, 10 runs (spin-polarised): from 1.8 min (40 atoms, 15 k-points, cell with vacuum, 7 steps) to 22 min (160 atoms, 4 k-points, cell with vacuum, 21 steps) on 16 vCPUs, summing to 86 min.", "r²SCAN+U single point, 11 runs (spin-polarised): from 34 s (40 atoms, 90 k-points) to 9.2 min (160 atoms, 9 k-points, cell with vacuum) on 16 vCPUs (AMD EPYC), summing to 42 min.", "r²SCAN+U single point, 2 runs (240 atoms, 9 k-points, spin-polarised, cell with vacuum): 11 min each on 32 vCPUs.", "r²SCAN+U single point with band energies, 2 runs (240 atoms, 9 k-points, bands at 14 k-points, spin-polarised, cell with vacuum): 16 to 29 min each on 32 vCPUs.", "r²SCAN+U single point with band energies, 3 runs (spin-polarised): from 14 s (40 atoms, 16 k-points, bands at 1 k-point) to 8.5 min (120 atoms, 18 k-points, bands at 22 k-points, cell with vacuum) on 16 vCPUs (AMD EPYC), summing to 9.0 min.", "HSE06 single point with band energies (40 atoms, 16 k-points, bands at 4 k-points, spin-polarised): 2.2 min on 16 vCPUs (AMD EPYC).", "HSE06 single point (80 atoms, 6 k-points, spin-polarised, cell with vacuum): 73 min on 32 vCPUs (AMD EPYC).", "r²SCAN+U single point, with its SCF unconverged, 2 runs (80 atoms, 24 k-points, spin-polarised, cell with vacuum): 79 to 85 min each on 16 vCPUs (AMD EPYC).", "r²SCAN+U single point, with its SCF unconverged (80 atoms, 24 k-points, spin-polarised, cell with vacuum): 1.9 h on 32 vCPUs (Intel Xeon).", "Together these used 222 vCPU-hours."]}}